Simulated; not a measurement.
{"series": "Ions by the loss of H from SiH(NMe2)ₙ, in the gas", "what_changes": "the number of NMe2 ligands, n", "about": "These values are gathered from the members' own records, and the series may have further members that aren't given here. A pair of members is compared in the methods that have both. The methods disagree on it if two put it in opposite orders, each by more than any stated margin, and it's otherwise too close to tell if one is within that margin. Signs are counted likewise. A percentage is null where the mean size is within the margin. Agreement between methods doesn't show that they're right.", "quantities": [{"quantity": "the threshold at 0 K of dissociative attachment, with the electron on what is lost, in eV", "methods_and_checks": ["A threshold is the least energy that an electron has to bring for the parts at rest, with no barrier or resonance calculated, and a negative one means that the step gives out energy. Single points in PySCF, in a triple-zeta basis with diffuse functions (quadruple zeta for CCSD(T)), on ωB97X-D3(BJ) structures, with a shared spin–orbit shift and, unless the value is vertical, zero-point energy. A member may never have been made. Each ion has the lowest form that any start reached. Other isomers weren't searched for, and may lie lower. Thresholds of attachment aren't checked against measurements."], "members": [{"member": "e⁻ + SiH → Si + H⁻", "ωB97M-V": 2.33, "PBE0-D3(BJ)": 2.39, "r²SCAN-D4": 2.32, "B2GP-PLYP-D3(BJ)": 2.48, "CCSD(T)": 2.33}, {"member": "e⁻ + SiH(NMe2) → Si(NMe2) + H⁻", "ωB97M-V": 2.5, "PBE0-D3(BJ)": 2.46, "r²SCAN-D4": 2.39, "B2GP-PLYP-D3(BJ)": 2.61, "CCSD(T)": 2.5}, {"member": "e⁻ + SiH(NMe2)2 → Si(NMe2)2 + H⁻", "ωB97M-V": 0.97, "PBE0-D3(BJ)": 1.34, "r²SCAN-D4": 1.37, "B2GP-PLYP-D3(BJ)": 1.32, "CCSD(T)": 1.1}, {"member": "e⁻ + SiH(NMe2)3 → Si(NMe2)3 + H⁻", "ωB97M-V": 3.29, "PBE0-D3(BJ)": 3.2, "r²SCAN-D4": 3.08, "B2GP-PLYP-D3(BJ)": 3.41}], "agreement": {"margin": 0.05, "all methods": {"on_each_member's_sign": {"agree": 4, "disagree": 0}, "on_each_pair's_order": {"agree": 6, "disagree": 0}}, "PBE0-D3(BJ) against ωB97M-V": {"on_each_member's_sign": {"agree": 4, "disagree": 0}, "on_each_pair's_order": {"agree": 6, "disagree": 0}, "mean_difference": 0.075, "mean_absolute_difference_as_percent_of_the_mean_size": 6.2, "mean_absolute_difference_in_changes_between_members_as_percent_of_their_mean_size": 20.8}, "r²SCAN-D4 against ωB97M-V": {"on_each_member's_sign": {"agree": 4, "disagree": 0}, "on_each_pair's_order": {"agree": 6, "disagree": 0}, "mean_difference": 0.0175, "mean_absolute_difference_as_percent_of_the_mean_size": 8.0, "mean_absolute_difference_in_changes_between_members_as_percent_of_their_mean_size": 27.1}, "B2GP-PLYP-D3(BJ) against ωB97M-V": {"on_each_member's_sign": {"agree": 4, "disagree": 0}, "on_each_pair's_order": {"agree": 6, "disagree": 0}, "mean_difference": 0.182, "mean_absolute_difference_as_percent_of_the_mean_size": 8.0, "mean_absolute_difference_in_changes_between_members_as_percent_of_their_mean_size": 10.5}, "CCSD(T) against ωB97M-V": {"on_each_member's_sign": {"agree": 3, "disagree": 0}, "on_each_pair's_order": {"agree": 3, "disagree": 0}, "mean_difference": 0.0433, "mean_absolute_difference_as_percent_of_the_mean_size": 2.2, "mean_absolute_difference_in_changes_between_members_as_percent_of_their_mean_size": 8.5}}}, {"quantity": "the threshold at 0 K of dissociative ionisation, in eV", "methods_and_checks": ["A threshold is the least energy that an electron has to bring for the parts at rest, with no barrier or resonance calculated, and a negative one means that the step gives out energy. Single points in PySCF, in a triple-zeta basis with diffuse functions (quadruple zeta for CCSD(T)), on ωB97X-D3(BJ) structures, with a shared spin–orbit shift and, unless the value is vertical, zero-point energy. A member may never have been made. Each ion has the lowest form that any start reached. Other isomers weren't searched for, and may lie lower. The check that follows covers only the members that are marked as within it. On 16 measured thresholds of dissociative ionisation (of halomethanes, three hydrides and three carbonyls), ωB97M-V is off by a mean of 0.25 eV (2.1%), which passes the limit of 3% that was set beforehand, as do its trends."], "members": [{"member": "e⁻ + SiH → Si⁺ + H + 2 e⁻", "ωB97M-V": 10.99, "PBE0-D3(BJ)": 11.17, "r²SCAN-D4": 11.3, "B2GP-PLYP-D3(BJ)": 10.99, "CCSD(T)": 11.16}, {"member": "e⁻ + SiH(NMe2) → Si(NMe2)⁺ + H + 2 e⁻", "ωB97M-V": 9.49, "PBE0-D3(BJ)": 9.58, "r²SCAN-D4": 9.65, "B2GP-PLYP-D3(BJ)": 9.47, "CCSD(T)": 9.62}, {"member": "e⁻ + SiH(NMe2)2 → Si(NMe2)2⁺ + H + 2 e⁻", "ωB97M-V": 9.29, "PBE0-D3(BJ)": 9.27, "r²SCAN-D4": 9.28, "B2GP-PLYP-D3(BJ)": 9.21, "CCSD(T)": 9.35}, {"member": "e⁻ + SiH(NMe2)3 → Si(NMe2)3⁺ + H + 2 e⁻", "ωB97M-V": 8.83, "PBE0-D3(BJ)": 8.77, "r²SCAN-D4": 8.77, "B2GP-PLYP-D3(BJ)": 8.72, "CCSD(T)": 8.84}], "agreement": {"margin": 0.05, "all methods": {"on_each_member's_sign": {"agree": 4, "disagree": 0}, "on_each_pair's_order": {"agree": 6, "disagree": 0}}, "PBE0-D3(BJ) against ωB97M-V": {"on_each_member's_sign": {"agree": 4, "disagree": 0}, "on_each_pair's_order": {"agree": 6, "disagree": 0}, "mean_difference": 0.0475, "mean_absolute_difference_as_percent_of_the_mean_size": 0.9, "mean_absolute_difference_in_changes_between_members_as_percent_of_their_mean_size": 12.4}, "r²SCAN-D4 against ωB97M-V": {"on_each_member's_sign": {"agree": 4, "disagree": 0}, "on_each_pair's_order": {"agree": 6, "disagree": 0}, "mean_difference": 0.1, "mean_absolute_difference_as_percent_of_the_mean_size": 1.4, "mean_absolute_difference_in_changes_between_members_as_percent_of_their_mean_size": 19.2}, "B2GP-PLYP-D3(BJ) against ωB97M-V": {"on_each_member's_sign": {"agree": 4, "disagree": 0}, "on_each_pair's_order": {"agree": 6, "disagree": 0}, "mean_difference": -0.0525, "mean_absolute_difference_as_percent_of_the_mean_size": 0.5, "mean_absolute_difference_in_changes_between_members_as_percent_of_their_mean_size": 5.8}, "CCSD(T) against ωB97M-V": {"on_each_member's_sign": {"agree": 4, "disagree": 0}, "on_each_pair's_order": {"agree": 6, "disagree": 0}, "mean_difference": 0.0925, "mean_absolute_difference_as_percent_of_the_mean_size": 1.0, "mean_absolute_difference_in_changes_between_members_as_percent_of_their_mean_size": 8.2}}}, {"quantity": "the threshold at 0 K of dissociative attachment, with the electron on what remains, in eV", "methods_and_checks": ["A threshold is the least energy that an electron has to bring for the parts at rest, with no barrier or resonance calculated, and a negative one means that the step gives out energy. Single points in PySCF, in a triple-zeta basis with diffuse functions (quadruple zeta for CCSD(T)), on ωB97X-D3(BJ) structures, with a shared spin–orbit shift and, unless the value is vertical, zero-point energy. A member may never have been made. Each ion has the lowest form that any start reached. Other isomers weren't searched for, and may lie lower. Thresholds of attachment aren't checked against measurements."], "members": [{"member": "e⁻ + SiH → Si⁻ + H", "ωB97M-V": 1.82, "PBE0-D3(BJ)": 1.53, "r²SCAN-D4": 1.48, "B2GP-PLYP-D3(BJ)": 1.73, "CCSD(T)": 1.64}, {"member": "e⁻ + SiH(NMe2) → Si(NMe2)⁻ + H", "note": "The singlet of Si(NMe2)⁻ lies too close to its triplet to be sure of its spin.", "ωB97M-V": 3.21, "PBE0-D3(BJ)": 2.81, "r²SCAN-D4": 2.77, "B2GP-PLYP-D3(BJ)": 3.05, "CCSD(T)": 3.08}, {"member": "e⁻ + SiH(NMe2)3 → Si(NMe2)3⁻ + H", "ωB97M-V": 2.93, "PBE0-D3(BJ)": 2.89, "r²SCAN-D4": 2.89, "B2GP-PLYP-D3(BJ)": 2.99, "CCSD(T)": 2.94}], "agreement": {"margin": 0.05, "all methods": {"on_each_member's_sign": {"agree": 3, "disagree": 0}, "on_each_pair's_order": {"agree": 2, "disagree": 1}}, "PBE0-D3(BJ) against ωB97M-V": {"on_each_member's_sign": {"agree": 3, "disagree": 0}, "on_each_pair's_order": {"agree": 2, "disagree": 1}, "mean_difference": -0.243, "mean_absolute_difference_as_percent_of_the_mean_size": 9.2, "mean_absolute_difference_in_changes_between_members_as_percent_of_their_mean_size": 25.9}, "r²SCAN-D4 against ωB97M-V": {"on_each_member's_sign": {"agree": 3, "disagree": 0}, "on_each_pair's_order": {"agree": 2, "disagree": 1}, "mean_difference": -0.273, "mean_absolute_difference_as_percent_of_the_mean_size": 10.3, "mean_absolute_difference_in_changes_between_members_as_percent_of_their_mean_size": 28.8}, "B2GP-PLYP-D3(BJ) against ωB97M-V": {"on_each_member's_sign": {"agree": 3, "disagree": 0}, "on_each_pair's_order": {"agree": 3, "disagree": 0}, "mean_difference": -0.0633, "mean_absolute_difference_as_percent_of_the_mean_size": 3.9, "mean_absolute_difference_in_changes_between_members_as_percent_of_their_mean_size": 15.8}, "CCSD(T) against ωB97M-V": {"on_each_member's_sign": {"agree": 3, "disagree": 0}, "on_each_pair's_order": {"agree": 3, "disagree": 0}, "mean_difference": -0.1, "mean_absolute_difference_as_percent_of_the_mean_size": 4.0, "mean_absolute_difference_in_changes_between_members_as_percent_of_their_mean_size": 13.7}}}]}